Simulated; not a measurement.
{"material": "amorphous Zr₀.₇Tm₀.₃O₁.₈₅ on 4H-SiC", "family": "amorphous insulators on GaN and silicon carbide", "design": {"channel": "4H-SiC", "host": "Zr", "guest": "Tm", "share": 0.3, "nitrogen": 0}, "what": "band alignment of amorphous Zr₀.₇Tm₀.₃O₁.₈₅ on 4H-SiC(0001)", "method": "The line-up is the mean of 10 stacks in r²SCAN, and the insulator's edges are the median of 6 vibrating cells in dielectric-dependent PBE0. All were quenched with the learned potential PET-MAD. The channel's edges are HSE06's, with spin–orbit coupling. The code is our DFT code, but for the channel's lattice and spin–orbit shift and the permittivity, which are VASP's. The interfaces are abrupt, with no interlayer. A stack has a gap if r²SCAN gives it over 0.3 eV at its one k-point. The others are averaged in, and the barriers are unsound if they are the majority. The optical permittivity is from r²SCAN in VASP.", "check_against_measurements": {"summary": "Barriers for holes were compared with 18 photoemission values from three groups, mostly of simple oxides on GaN. A change of insulator within one group's values was 0.63 eV off, against 1.03 eV for predicting no change, but among the metal oxides alone it was hardly better than predicting no change. Barriers for electrons failed the same check (1.6 eV off, no better than no change), and oxynitrides, the interface's own dipole and the other properties are unchecked.", "properties": {"barrier for holes": {"bar": "missed, with an error in a change of 0.63 eV, where 0.5 was allowed and predicting no change gives 1.03", "least_change_taken_as_resolved": "0.65 eV"}}, "failed": {"barrier for electrons": "an error in a change of 1.63 eV, against a bar of 0.50 and 1.60 for predicting no change"}}, "known_limit": "Against 12 measured cases on GaN and SiC, ten of this method's conduction edges were within about 0.8 eV, as often high as low. MgO's was about 3 eV too low, and that of an oxide of Al and Ti 1.5 eV too high. So a change in the barrier for electrons between insulators was no better than predicting none. Where our DFT code holds a lanthanide's 4f shell in the core, it uses pslibrary's PAW files with an added f projector. That projector was set by agreement with VASP, so a repeat in VASP isn't wholly independent.", "caveats": ["The learned potential treated Tm as Lu. DFT has Tm with its 4f shell in the core, so the edges leave out any 4f levels.", "By our own rule, a cell is partly crystallised if its cations' strongest Bragg peak is over half a perfect crystal's. Glassy ones have 0.15 to 0.4 of it, and some lie between.", "The hybrid's gaps of these glasses can miss those of real films by about 2 eV either way. Silica's is 9.9 eV against a measured 8.9 (Afanas'ev and Stesmans, 2000), and MgO's barriers on GaN are 2.3 eV for holes and 0.1 for electrons, against a measured 1.2 and 2.8 (Supardan and colleagues, 2019)."], "percent_of_stacks_with_a_gap": 100.0, "channel_gap_ev": 3.137, "values": {"electron_barrier_ev": 0.375, "hole_barrier_ev": 2.209, "insulator_gap_ev": 5.722, "density_g_cm3": 6.336, "optical_permittivity": 4.289}, "standard_errors_of_sampling": {"electron_barrier_ev": 0.132, "hole_barrier_ev": 0.123, "insulator_gap_ev": 0.081, "density_g_cm3": 0.084, "optical_permittivity": 0.049}, "partly_crystallised_but_counted_with_the_rest": {"stacks": "1 of 10", "cells_of_the_glass": "1 of 6"}, "definitions": "The barrier for holes is the channel's valence edge less the insulator's, and that for electrons is the insulator's conduction edge less the channel's. By our own rule, the glass's valence edge passes over one filled level for every 20 anions, which in oxides usually puts it 0.2 to 0.7 eV under the highest, and with nitrogen can put it further. Its conduction edge passes over up to as many empty levels that are spread over fewer than ten atoms.", "run_times": ["r²SCAN and HSE06 on the channel's crystal in our DFT code (8 atoms): 8 s on 16 vCPUs (Intel Xeon).", "melt, quench and vibrations of the glass with PET-MAD, 6 runs (97 atoms): 1,408 to 1,802 s each on 4 vCPUs (AMD EPYC).", "r²SCAN relaxation of the glass in our DFT code, 6 runs (97 atoms): 163 to 649 s each on 16 vCPUs (Intel Xeon).", "levels of the glass in our DFT code, once with HSE06 and twice with dielectric-dependent PBE0, 6 runs (97 atoms): 340 to 589 s each on 16 vCPUs (Intel Xeon).", "melt and quench of the insulator on the channel with PET-MAD, 10 runs (274 atoms): 843 to 2,779 s each on 16 vCPUs (AMD EPYC, Intel Xeon).", "r²SCAN relaxation of the stack in our DFT code, 10 runs (370 atoms): 366 to 692 s each on 16 vCPUs (Intel Xeon)."]}